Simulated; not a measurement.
{"formula": "Bi12GeO20", "space_group": "I23", "property": "the elastic constants, and the bulk, shear and Young's moduli, in HSE06+D3", "method": {"name": "small strains in HSE06, starting from the crystal as relaxed in HSE06+D3", "program": "dft", "run_in": "HSE06+D3", "as_run": ["The DFT code strained the relaxed crystal in HSE06+D3. Its stresses are corrected for a coarse k-mesh by runs of r²SCAN+rVV10."], "in_general": "The crystal is relaxed in HSE06, with D3 dispersion if its ground state is in HSE06+D3 or has layers, chains or molecules, and strained slightly along each independent direction, in its magnetic order. Each cell's atoms are relaxed on a coarse k-mesh, and r²SCAN's change of stress on a fine one corrects for that, except in magnetic, correlated or nearly gapless insulators. The moduli are Hill's means at 0 K. The DFT code relaxes the crystal and each strained cell's atoms, and gives the stresses. Our own scripts combine them and fit the constants."}, "notes": ["The DFT code strained the relaxed crystal in HSE06+D3. Its stresses are corrected for a coarse k-mesh by runs of r²SCAN+rVV10."], "structure": {"cell": {"a": 10.036}, "sites": [["Bi", "24f", 0.0155, 0.1743, 0.6805], ["Ge", "2a", 0, 0, 0], ["O", "8c", 0.1012, 0.1012, 0.1012], ["O", "8c", 0.3063, 0.3063, 0.3063], ["O", "24f", 0.0136, 0.3654, 0.2493]], "relaxed_in": "HSE06+D3", "starting_structure": "a measured one from the Crystallography Open Database"}, "values": {"bulk_modulus_in_HSE06+D3_in_GPa": 69, "shear_modulus_in_HSE06+D3_in_GPa": 39, "Young's_modulus_in_HSE06+D3_in_GPa": 98}, "notes_on_the_results": {"notes": ["Elastic constants in GPa (atoms relaxed under strains of about 1%): C₁₁ = 145, C₁₂ = 30.8, C₄₄ = 29.9.", "A polycrystal, by Hill's mean: bulk modulus 68.8 GPa, shear modulus 38.8 GPa, Young's modulus 98.1 GPa, Poisson's ratio 0.26.", "Held at HSE06+D3's lattice and not its own, and with its atoms relaxed, r²SCAN+rVV10 gives a bulk modulus of 77.5 GPa and a shear modulus of 40.0 GPa."]}, "run_times": {"this_calculation": ["r²SCAN+rVV10 relaxation in a fixed cell for the elastic constants, 3 runs (33 atoms, 32 k-points): from 59 s (7 steps) to 2.4 min (10 steps) on 16 vCPUs (AMD EPYC), summing to 5.5 min.", "HSE06+D3 relaxation in a fixed cell for the elastic constants, 2 runs (33 atoms, 2×2×2 k-mesh): 7.8 min (7 steps) and 8.8 min (5 steps) on 16 vCPUs.", "r²SCAN+rVV10 single point for the elastic constants, 2 runs (33 atoms, 2×2×2 k-mesh): 28 to 29 s each on 4 vCPUs (AMD EPYC).", "r²SCAN+rVV10 single point for the elastic constants, 2 runs (33 atoms, 32 k-points): 13 to 14 s each on 16 vCPUs (AMD EPYC).", "Together these used 6.1 vCPU-hours."]}}